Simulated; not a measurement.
{"formula": "La2IrZn7", "space_group": "P-4m2", "property": "relaxed structure and formation energy", "method": {"name": "r²SCAN", "program": "dft", "known_error": "On alloys and other crystals with few anions or none in our tests, it missed measured formation enthalpies by 0.05 eV per atom and volumes by 1.5% on average. Its competing phases and elements may have used any of our builds. Put on one zero, their energies agreed within 0.13 meV per atom in nine of ten, but about one magnetic run in fifty ended in another state."}, "notes": ["A learned potential took the relaxation's first steps, and DFT finished it. No distortion of lower symmetry was looked for, except any that an order of spins or orbitals brings, so the crystal may be unstable against one.", "The values with spin–orbit coupling rest on a further run, with no atom moved. All the others leave it out.", "The hull is built from a list of measured and predicted phases of these elements, in the same method. Most of those were relaxed by a learned potential and then loosely by DFT, which in a few left the potential's cell as it was.", "In our tests the cohesive energies of 22 transition metals missed by 0.4 eV per atom on average, and a compound carries its elements' errors in proportion.", "The states at the Fermi level are averaged over about 0.1 eV.", "A label such as Zn1 counts that element's sites, in the structure's order.", "The formation energy is relative to double hcp La, fcc Ir and hcp Zn.", "Our list of phases has no other structure of this formula, so none was compared."], "structure": {"cell": {"a": 4.306, "c": 10.289}, "sites": [["La", "2g", 0, 0.5, 0.2402], ["Ir", "1a", 0, 0, 0], ["Zn", "1b", 0.5, 0.5, 0], ["Zn", "1c", 0.5, 0.5, 0.5], ["Zn", "1d", 0, 0, 0.5], ["Zn", "2g", 0, 0.5, 0.6288], ["Zn", "2g", 0, 0.5, 0.8723]], "relaxed_in": "r²SCAN", "before_relaxation": {"source": "a calculated one from the Alexandria database", "space_group": "P-4m2", "cell": {"a": 4.353, "c": 10.342}, "sites": [["La", "2g", 0, 0.5, 0.2391], ["Ir", "1a", 0, 0, 0], ["Zn", "1b", 0.5, 0.5, 0], ["Zn", "1c", 0.5, 0.5, 0.5], ["Zn", "1d", 0, 0, 0.5], ["Zn", "2g", 0, 0.5, 0.629], ["Zn", "2g", 0, 0.5, 0.8705]]}}, "values": {"formation_energy_eV_per_atom": -0.378, "energy_above_hull_meV_per_atom": 60, "cohesive_energy_eV_per_atom": 2.91, "band_gap_eV": 0.0, "states_at_fermi_level_per_eV_per_atom": 0.52, "unenhanced_sommerfeld_coefficient_mJ_per_K2_per_mol_of_atoms": 1.23, "density_g_per_cm3": 8.07, "volume_Å3_per_atom": 19.08, "magnetic_order": "none", "formation_energy_with_spin_orbit_eV_per_atom": -0.375, "band_gap_with_spin_orbit_eV": 0.0, "states_at_fermi_level_with_spin_orbit_per_eV_per_atom": 0.54, "dimensions_of_bonding": 3, "is_polar": false, "nearest_neighbours_Å": {"Zn–Zn": 2.51, "Ir–Zn": 2.52, "La–Zn": 3.26}, "neighbours": {"La": "14 Zn at 3.26 to 3.43 Å and 2 Ir at 3.28 Å", "Ir": "8 Zn (4 at 2.52 and 4 at 3.05 Å) and 4 La at 3.28 Å [distorted cuboctahedron]", "Zn1": "4 Zn at 2.52 Å, 4 Ir at 3.05 Å and 4 La at 3.28 Å [distorted cuboctahedron]", "Zn2 and Zn3": "8 Zn (4 at 2.53 and 4 at 3.05 Å) and 4 La at 3.43 Å [distorted cuboctahedron]", "Zn4": "5 Zn (1 at 2.51 and 4 at 2.53 Å) and 4 La at 3.33 Å", "Zn5": "3 Zn (1 at 2.51 and 2 at 2.52 Å), 2 Ir at 2.52 Å and 4 La at 3.26 Å"}, "lowest_mixture_of_other_formulas": [{"formula": "LaZn4", "space_group": "Cmcm", "share_of_atoms": 0.667, "formation_energy_eV_per_atom": -0.372, "structure_is_from": "the Materials Project"}, {"formula": "LaIr2Zn3", "space_group": "P6/mmm", "share_of_atoms": 0.2, "formation_energy_eV_per_atom": -0.569, "structure_is_from": "Alexandria"}, {"formula": "LaIrZn2", "space_group": "Pnma", "share_of_atoms": 0.133, "formation_energy_eV_per_atom": -0.572, "structure_is_from": "Alexandria"}], "energy_above_that_mixture_meV_per_atom": 60}, "notes_on_the_results": {"notes": ["No lower state came from starting with parallel or opposed spins."]}, "run_times": {"relaxation_and_ground_state": ["The learned potential PET-MAD, first guess at the structure, which DFT may not use (10 atoms): 12 s on 4 vCPUs (AMD EPYC).", "r²SCAN single point, 8 runs (10 atoms): from 10 s (196 k-points, light settings) to 32 s (486 k-points) on 4 vCPUs, summing to 2.9 min.", "r²SCAN single point, 4 runs (20 atoms, spin-polarised, light settings): from 17 s (98 k-points) to 34 s (96 k-points) on 16 vCPUs (AMD EPYC), summing to 90 s.", "r²SCAN relaxation (10 atoms, 196 k-points, 6 steps): 34 s on 4 vCPUs (Intel Xeon).", "r²SCAN single point with band energies (10 atoms, 256 k-points, bands at 126 k-points): 14 s on 16 vCPUs (AMD EPYC).", "r²SCAN single point with density of states (10 atoms, 147 k-points, 1,176-point k-mesh for the density of states): 36 s on 4 vCPUs (Intel Xeon).", "r²SCAN+SOC single point with density of states (10 atoms, 147 k-points, 1,176-point k-mesh for the density of states): 36 s on 16 vCPUs (AMD EPYC).", "Together these used 54 vCPU-minutes."]}}